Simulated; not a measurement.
{"formula": "Ta4N5", "space_group": "I4/m", "property": "dilute substitutional solute", "of": {"solute": "Cu"}, "method": {"name": "r²SCAN supercell, relaxed in a fixed cell and corrected for its strain", "program": "dft", "known_error": "In pure non-magnetic metals, plain r²SCAN missed 22 measured heats of solution by 0.13 eV on average and up to 0.5, 32 changes of volume by 0.6 Å³ and up to 3.8, with transition metals' the worst, and 18 bindings with a vacancy by 0.07 eV and up to 0.2, and all three heats at saturation were 0.3 to 0.7 eV too high; no compound was checked."}, "notes": ["One atom of Cu took the place of one of Ta or N in a supercell of 72 atoms that repeats every 9.7 Å, and the atoms were relaxed in the fixed cell. Each of three unlike sites was calculated.", "An element's sites are numbered in the order in which the structure lists them.", "The values leave out spin–orbit coupling."], "structure": {"cell": {"a": 6.862, "c": 4.267}, "sites": [["Ta", "8h", 0.1055, 0.2832, 0], ["N", "2a", 0, 0, 0], ["N", "8h", 0.1915, 0.5916, 0]], "relaxed_in": "r²SCAN", "starting_structure": "a calculated one from the Materials Project"}, "values": {"replaces": "Ta", "heat_of_solution_from_its_element_eV": 1.61, "chemical_potential_of_the_replaced_atom_for_that_heat_from_its_element_eV": -1.7, "heat_of_solution_at_saturation_eV": 1.61, "change_of_volume_Å3_per_solute_atom": 0.2}, "ground_state": {"method": "r²SCAN", "program": "dft", "energy_above_hull_meV_per_atom": 52, "magnetic_order": "none"}, "notes_on_the_results": {"notes": ["Its heat of solution on Ta is 1.61 eV, counted from fcc Cu (space group Fm-3m). By these energies the host lies above a mixture of other phases, and so can't grow in equilibrium. The conditions that those would set stand in for its growth, with a chemical potential, counted from the element at 0 K, of −1.70 eV for Ta. Those conditions are richer in its gas than 1 bar at 1000 K, so that limit isn't kept here. The heat would be 2.84 eV on N2 and 4.51 eV on N1. None of the compounds of Cu that were calculated would form first in that growth, so the heat at saturation is the same. The higher the heat at saturation, the less dissolves. The host lies 52 meV per atom above its competing phases of other formulas, and is taken as level with them for the chemical potentials, which is a convention: setting them by the host and some of those phases could move a heat by many times that much.", "With the Cu on Ta, relaxing moves the nearest atoms: 6 N by 0.01 to 0.20 Å outwards. The Cu ends 0.33 Å off the site, and as nearest neighbours has 6 N at 1.95 to 2.62 Å. By the cell's stress and the host's bulk modulus, each atom of Cu would hardly change the crystal's volume, by 0.2 Å³. The Cu has next to no moment.", "On N2 the Cu would change the volume by +2.3 Å³, ends 1.53 Å off the site, and has 4 N at 2.25 to 2.39 Å and 4 Ta at 2.61 to 2.66 Å. On N1 it would change the volume by +5.9 Å³, ends 1.18 Å off the site, and has 4 N at 2.37 Å and 4 Ta at 2.62 Å.", "No site between the atoms was calculated. Each cell was relaxed again after the Cu had been pushed 0.3 Å off its place, so that no symmetry could hold it. That lowered the cell's energy by 1.14 eV for the lone Cu on N1, and the results above are for that form. A lower form may still have been missed. Zero-point motion and the entropy of vibrations are left out."]}, "run_times": {"this_property": ["Choice of a supercell: 4 s on 16 vCPUs (AMD EPYC).", "r²SCAN single point (9 atoms, 1,600 k-points): 30 s on 16 vCPUs (AMD EPYC).", "r²SCAN single point, 10 runs: from 19 s (9 atoms, 1,600 k-points) to 5.0 min (72 atoms, 200 k-points) on 16 vCPUs (AMD EPYC), summing to 17 min.", "r²SCAN relaxation in a fixed cell, 10 runs (72 atoms, 3×3×3 k-mesh): from 24 s (5 steps) to 2.1 min (10 steps) on 16 vCPUs (AMD EPYC), summing to 13 min.", "Together these used 8.2 vCPU-hours.", "Its runs, timed or not, include those on the perfect crystal, but not any shared ones behind its elements' energies and its competing phases."]}}